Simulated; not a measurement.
{"formula": "NaGeSbO5", "space_group": "Pna2_1", "property": "refractive index and optical absorption", "method": {"name": "r²SCAN by independent particles, moved to HSE06's gap, without excitons, local fields, phonons or spin–orbit coupling", "program": "dft", "known_error": "In our tests on 54 crystals with direct gaps over 1.2 eV, it missed the refractive index measured below the gap by 3% on average, while Abbe numbers were about a quarter too high, and absorption near the edge was often only half the measured."}, "notes": ["If p, d or f levels of Sb form a band edge, spin–orbit coupling mixes them, which can brighten a weak or forbidden transition, though not one that parity forbids, and can shrink the spread between polarisations.", "The remaining notes are on the crystal's structure and ground state.", "A real form can lie above another if it is made at high pressure or temperature. DFT can also misrank two forms, as r²SCAN puts rutile above anatase, and hcp Co above bcc.", "The gap in r²SCAN is typically 20 to 30% too narrow, by our tests."], "caution": "The crystal's structure or ground state is in some doubt; see the notes after the results.", "values": {"refractive_index_at_long_wavelengths": 1.69, "electronic_permittivity": 2.87, "refractive_index_at_589_nm": 1.72, "birefringence_at_long_wavelengths": 0.005, "birefringence_at_589_nm": 0.006, "abbe_number": 43, "onset_of_direct_absorption_at_1_per_μm_eV": 4.96, "onset_above_band_gap_eV": 0.51, "onset_of_direct_absorption_at_10_per_μm_eV": 5.63, "direct_absorption_at_589_nm_per_μm": 0, "efficiency_of_an_ideal_solar_cell_0.5_μm_thick_by_direct_absorption_percent": 0.0}, "structure": {"cell": {"a": 13.027, "b": 6.419, "c": 10.76}, "sites": [["Na", "4a", 0.0992, 0.2259, 0], ["Na", "4a", 0.1605, 0.8006, 0.323], ["Ge", "4a", 0.0189, 0.3141, 0.3329], ["Ge", "4a", 0.188, 0.0403, 0.5994], ["Sb", "4a", 0.1147, 0.534, 0.5881], ["Sb", "4a", 0.2259, 0.7793, 0.8621], ["O", "4a", 0.0141, 0.4054, 0.179], ["O", "4a", 0.0287, 0.5306, 0.4321], ["O", "4a", 0.0797, 0.8619, 0.8715], ["O", "4a", 0.0968, 0.2366, 0.6162], ["O", "4a", 0.1168, 0.8313, 0.544], ["O", "4a", 0.1316, 0.1682, 0.345], ["O", "4a", 0.1952, 0.5577, 0.741], ["O", "4a", 0.2095, 0.5691, 0.9945], ["O", "4a", 0.242, 0.4969, 0.4875], ["O", "4a", 0.247, 0.5018, 0.2399]], "relaxed_in": "r²SCAN", "starting_structure": "a measured one from the Crystallography Open Database"}, "ground_state": {"method": "r²SCAN", "program": "dft", "energy_above_hull_meV_per_atom": 37, "magnetic_order": "none"}, "notes_on_the_results": {"notes": ["Every transition is moved up by 1.12 eV, which makes the least direct gap 4.46 eV, as in HSE06. That is also its band gap.", "The transition across r²SCAN's least direct gap, at Γ, is forbidden or nearly so: its Kane energy 2|p|²/m is under 0.01 eV. The first transition at that point whose mean Kane energy is 1 eV or more lies 0.69 eV higher.", "Direct absorption that is under 1 per μm, but can still matter in a thick piece, begins at the least direct gap of 4.46 eV.", "Some polarisation reaches 1 per μm at 4.91 eV, and at 5.32 eV all of them do, a spread of 0.41 eV. By axis, it is first reached at 4.96 eV along a, 5.32 eV along b and 4.91 eV along c.", "Up to 11 eV, the mean ε₂, smoothed by 0.1 eV, has a peak of 1.5 at 6.6 eV.", "The onsets share the error of HSE06's gap. In our tests on crystals other than halides to which it gave 4 to 6 eV, HSE06 missed 14 measured band gaps by 0.4 eV on average, nearly always too narrow, and 28 edges of absorption by as much, either way.", "The remaining notes are on the crystal's structure and ground state.", "The crystal lies 37 meV per atom above another structure of this formula, a measured one (COD 1534480) in space group C2/c."]}, "run_times": {"this_property": ["HSE06 single point with band energies (64 atoms, 8 k-points, bands at 4 k-points): 1.8 min on 32 vCPUs (Intel Xeon).", "r²SCAN single point with independent-particle optics (64 atoms, 24 k-points, 12-point k-mesh for the optics, 463 bands, k·p interpolation between the k-points): 46 s on 16 vCPUs (AMD EPYC).", "r²SCAN single point with independent-particle optics (64 atoms, 24 k-points, 1 k-point for the optics, 100 empty bands): 2.4 min on 16 vCPUs (Intel Xeon).", "Together these used 1.8 vCPU-hours."]}}